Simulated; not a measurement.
{"formula": "KSc(SeO3)2", "space_group": "Pnma", "property": "orbital make-up of the electronic states", "method": {"name": "r²SCAN, with Löwdin's projections of the states", "program": "our DFT code", "known_error": "In our tests on 61 crystals, our DFT code and VASP agreed within 0.05 eV on a centre and 1 point on a share nine times in ten, but another choice of orbitals often changes a share by 10 to 60% of itself, and typically moves a centre by 0.1 eV, or by 0.3 for an early metal's d and 0.7 for a metal's p."}, "notes": ["Our DFT code projects the states on free atoms' orbitals, made orthogonal by Löwdin's method, and our own script averages over energy, so counts and shares are approximate.", "A shell's centre is the mean energy of the middle 80% of its filled states, over all its element's atoms, and its marks are the means around their 10% and 90% points. Its count includes its share of the bonds, so a formally empty shell has one too.", "What a shell has below the lowest energy that is counted, as in the 2s bands of N, O and F, is left out, so its count can be short.", "Energies are from the valence-band top, and states are counted down to −12 eV, or −17 for K 3p. A shell may have gaps between its marks, so its centre is a mean and needn't be a level. Weight in a distant band can pull a mark far out, and the centre too.", "The shares of the highest filled and the lowest empty state are means over any states that are degenerate with them. Those within 0.3 eV can differ, since a flatter band nearby can outweigh that state.", "The rest of the states lies in shells that aren't named, such as most elements' outer s, or in no orbital, as between the atoms. Most metals' empty p shells aren't projected on, so their neighbours' counts and shares take in part of that weight.", "The d shell of Sc is wide enough to take in part of the neighbours' states, so its weight in the filled states can be too high.", "These states are calculated without spin–orbit coupling, which would split Se 4p.", "The remaining notes are on the crystal's structure and ground state.", "The gap in r²SCAN is typically 20 to 30% too narrow, by our tests."], "values": {"filled_shells": {"K 3p": {"electrons_per_atom": 6.0, "centre_eV": -11.34, "lower_mark_eV": -11.4, "upper_mark_eV": -11.1}, "Sc 3d": {"electrons_per_atom": 1.2, "centre_eV": -3.26, "lower_mark_eV": -6.9, "upper_mark_eV": -1.2}, "Se 4p": {"electrons_per_atom": 2.1, "centre_eV": -4.89, "lower_mark_eV": -6.1, "upper_mark_eV": -1.2}, "O 2p": {"electrons_per_atom": 4.9, "centre_eV": -2.62, "lower_mark_eV": -6.0, "upper_mark_eV": -0.8}}, "shares_within_0.3_eV_of_the_valence_band_top_percent": {"O 2p": 73, "Se 4p": 12, "Sc 3d": 1, "the rest": 14}, "shares_within_0.3_eV_of_the_conduction_band_bottom_percent": {"Sc 3d": 38, "Se 4p": 34, "O 2p": 13, "the rest": 14}, "shares_of_the_highest_filled_state_percent": {"O 2p": 74, "Se 4p": 12, "Sc 3d": 1, "the rest": 14}, "shares_of_the_lowest_empty_state_percent": {"Sc 3d": 39, "Se 4p": 38, "O 2p": 12, "the rest": 11}}, "structure": {"cell": {"a": 13.2, "b": 5.569, "c": 8.31}, "sites": [["K", "4c", 0.1261, 0.25, 0.0077], ["Sc", "4c", 0.3989, 0.25, 0.1993], ["Se", "4c", 0.2043, 0.25, 0.4917], ["Se", "4c", 0.4357, 0.25, 0.7886], ["O", "4c", 0.3278, 0.25, 0.4301], ["O", "4c", 0.4739, 0.25, 0.9821], ["O", "8d", -0.0016, 0.5142, 0.2104], ["O", "8d", 0.2062, 0.0122, 0.6201]], "relaxed_in": "r²SCAN", "starting_structure": "a calculated one from the Materials Cloud three-dimensional crystals database, as copied in the data set Massive Atomic Diversity"}, "ground_state": {"method": "r²SCAN", "program": "our DFT code", "energy_above_hull_meV_per_atom": 0, "magnetic_order": "none"}, "notes_on_the_results": {"notes": ["The highest energy at which K 3p holds most of the states is −11.27 eV, and the next band begins 0.40 eV above that."]}, "run_times": {"this_property": ["Our DFT code, r²SCAN single point with density of states (40 atoms, 45 k-points, 350-point k-mesh for the density of states): 71 s on 16 vCPUs (AMD EPYC)."]}}